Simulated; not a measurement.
{"formula": "La2PdPt4Sn3", "space_group": "P-4m2", "property": "electric field gradients and quadrupole couplings", "method": {"name": "r²SCAN", "program": "dft", "known_error": "In our tests on 74 crystals, 83 quadrupole couplings of various elements lay typically 10% from the measured ones, and within 25% four times in five, though small ones can be far off."}, "notes": ["Spin–orbit coupling is left out, which can move the gradients at and beside Pt and Sn. In our tests it moved some heavy elements' by next to nothing, and Bi's in Bi₂Se₃ by over half."], "caution": "Some of these results are doubtful; see the notes after them.", "values": {"sites": null}, "structure": {"cell": {"a": 4.418, "c": 11.27}, "sites": [["La", "2g", 0, 0.5, 0.2363], ["Pd", "1a", 0, 0, 0], ["Pt", "1c", 0.5, 0.5, 0.5], ["Pt", "1d", 0, 0, 0.5], ["Pt", "2g", 0, 0.5, 0.8587], ["Sn", "1b", 0.5, 0.5, 0], ["Sn", "2g", 0, 0.5, 0.629]], "relaxed_in": "r²SCAN", "starting_structure": "a calculated one from the Alexandria database"}, "ground_state": {"method": "r²SCAN", "program": "dft", "energy_above_hull_meV_per_atom": 68, "magnetic_order": "none"}, "notes_on_the_results": {"notes": ["The gradients are for atoms at rest. Vzz is the tensor's principal value of largest size, in 10²¹ V/m², and η its asymmetry. A site's number counts its element's sites in the structure's order. None is given as a value, since a gradient at Pt didn't settle.", "The gradient at Pt1 didn't settle, since its Vzz of about −0.98 changes by 0.42 on a coarser mesh of k-points.", "At Pt2, Vzz = −1.88 along c and η = 0. A coarser mesh of k-points changes it by 13%.", "At Pt3, Vzz = +11.5 at right angles to c and η = 0.32.", "By Löwdin's projections, Pt2's d orbitals hold 9.09 electrons, and dxy + dx²−y² − (dxz + dyz)/2 − dz² is +0.01, with z along the axis of Vzz; Pt3's d orbitals hold 9.07 electrons, and dxy + dx²−y² − (dxz + dyz)/2 − dz² is −0.06, with z along the axis of Vzz. These counts move charge from anions to cations, so they compare only between sites with like neighbours, and to about 0.03 electron. A positive imbalance makes Vzz more positive, but uneven p orbitals, which aren't counted, often outweigh it.", "Vzz at other sites: La +4.90, Pd +1.45, Sn1 −6.43, Sn2 −5.13.", "At another element's site that isn't called unsure, a coarser mesh of k-points may change the gradient by up to a quarter, or by 0.04 × 10²¹ V/m² where it is small."]}, "run_times": {"this_property": ["r²SCAN single point with electric field gradients (10 atoms, 1,690 k-points, 800 eV cutoff): 2.2 min on 16 vCPUs (AMD EPYC).", "r²SCAN single point with electric field gradients (10 atoms, 800 k-points, 800 eV cutoff): 3.1 min on 4 vCPUs (AMD EPYC).", "r²SCAN single point (10 atoms, 384 k-points): 42 s on 4 vCPUs (AMD EPYC).", "Together these used 51 vCPU-minutes."]}}